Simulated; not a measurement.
{"formula": "MoPt2Cu", "space_group": "P4/mmm", "property": "Bader charges", "method": {"name": "r²SCAN, with Bader's analysis of the density", "program": "our DFT code", "known_error": "In our tests on over 100 crystals, our DFT code's and VASP's mean charges of an element differed by 0.01 e in the median, and by about 0.3 e at most, in perchlorates, where our DFT code's match a calculation with all the electrons."}, "notes": ["A Bader charge is not an oxidation state: in a salt it's usually smaller, and in an alloy it also counts how the atoms share the space.", "Our own script averages the atoms' charges, and gives any maximum of the density on a bond between two like atoms of a non-metal or metalloid to those atoms.", "Electrons between the atoms, as in an electride, count as an atom's unless the density has a maximum there.", "The values leave out spin–orbit coupling."], "structure": {"cell": {"a": 2.761, "c": 7.495}, "sites": [["Mo", "1a", 0, 0, 0], ["Pt", "2h", 0.5, 0.5, 0.257], ["Cu", "1b", 0, 0, 0.5]], "relaxed_in": "r²SCAN", "starting_structure": "a calculated one from the Alexandria database"}, "values": {"mean_charges_e": {"Mo": 0.96, "Pt": -0.64, "Cu": 0.31}, "mean_basin_volumes_Å3": {"Mo": 12.5, "Pt": 17.0, "Cu": 10.6}}, "ground_state": {"method": "r²SCAN", "program": "our DFT code", "energy_above_hull_meV_per_atom": 0, "magnetic_order": "none"}, "run_times": {"this_property": ["Our DFT code, r²SCAN single point with Bader charges (4 atoms, 3,468 k-points): 22 s on 4 vCPUs (AMD EPYC)."]}}